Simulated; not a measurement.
{"material": "Cd₀.₄₃₇₅Mg₀.₅₆₂₅S/In₀.₁₈₇₅Al₀.₆₈₇₅Ga₀.₁₂₅P on Ge(110)", "family": "junctions between semiconductors of different families", "design": {"substrate": "Ge", "face": "110", "first": "Cd0.4375Mg0.5625S", "second": "In0.1875Al0.6875Ga0.125P"}, "junction": "Cd₀.₄₃₇₅Mg₀.₅₆₂₅S/In₀.₁₈₇₅Al₀.₆₈₇₅Ga₀.₁₂₅P on Ge(110)", "substrate": "Ge", "face": "110", "method": "VASP. Each layer is strained to the substrate's lattice and relaxed in r²SCAN+rVV10. Its band edges are HSE06's, plus the shift that spin–orbit coupling gives the valence edge in r²SCAN. A superlattice of the two, relaxed in r²SCAN, lines them up. An alloy's conduction edge is the centre of its lowest unfolded valley. Its valence edge comes from the centre of its cell's three top levels, split again by the standard three-band formula, with its parents' calculated splitting under this strain and the cell's own strength of spin–orbit coupling.", "check_against_measurements": {"summary": "Against 14 measured junctions between families, the barrier for holes missed by 0.38 eV on average and by up to 0.75. Ten have germanium or its tin alloy as one side, six of them from one laboratory, and all ten steps came out too large in size. Only two join a III–V to a II–VI, and both came out about 0.2 eV too small. The other two, with silicon and copper chloride, came out 0.6 eV too small, and silicon-rich layers were left out of these rules after that was seen. Ten were measured on (001), where the offset depends on the interface's make-up, and all were calculated on (110). Barriers for electrons missed by 0.34 on average, their changes were no better than predicting none, and the gaps weren't scored.", "properties": {"barrier for holes": {"bar": "missed, with values 0.38 eV off on average against a bar of 0.34, though its error in a change is 0.17 where predicting no change has 0.49", "least_change_taken_as_resolved": "0.65 eV"}}, "failed": {"barrier for electrons": "an error in a change of 0.34 eV, against a bar of 0.17 and 0.33 for predicting no change"}}, "limits": "The atoms are at rest and the interfaces abrupt. Each layer is taken as coherent and uniform, whether or not it could be grown so. This method's gaps are mostly too small, by up to about 0.3 eV in cubic III–V compounds, 0.5 in cubic II–VI ones and 0.9 in ZnO, so it can close a narrow gap that is really open. Real interfaces between families mix and dope each other, which is left out. Against the centre of the top levels in cells of 256 atoms, in r²SCAN without spin–orbit coupling, an alloy's valence edge was mostly within 0.04 eV, but up to 0.12 too low in alloys of very unlike anions, whose highest, partly localised level lay up to 0.18 above it. The small cell also mixes the valleys, so the conduction edge can lie 0.3 eV above the cell's lowest level, and is then uncertain by about 0.1.", "definition": "A barrier is the step in energy that a carrier meets in passing from the first layer into the second, as the mean of the superlattice's two interfaces. For electrons it is the second layer's conduction edge less the first's, and for holes the first layer's valence edge less the second's.", "barriers_eV": {"HSE06": {"electrons": 0.215, "holes": -1.359}, "HSE06 with spin–orbit coupling": {"electrons": 0.215, "holes": -1.357}}, "alignment_as_calculated": "of type II, with electrons in the first layer and holes in the second, whose edges lie 1.90 eV apart, though its smaller barrier is near enough to zero for the method's error to change the type", "first_layer": {"material": "Cd0.4375Mg0.5625S", "cell": "one special quasirandom structure of 32 atoms", "unstrained_a_by_Vegards_law_A": 5.741, "mean_strain_in_plane_percent": -1.59, "strain_along_growth_axis_percent": 1.53, "mean_tensile_stress_in_plane_GPa": -1.4, "mean_bond_lengths_A": {"Cd–S": 2.526, "Mg–S": 2.434}, "band_gap_eV": {"HSE06": 3.264, "HSE06 with spin–orbit coupling": 3.257}, "HSE06_valleys_above_conduction_edge_eV": {"Γ": [0.0], "X": [1.28, 1.29, 1.17], "Δ": [1.44, 1.45, 1.35], "L": [1.84, 1.84, 1.62, 1.63]}, "splitting_of_top_two_valence_bands_from_its_parents_under_this_strain_eV": 0.058, "small_cells_own_highest_level_above_the_valence_edge_eV": 0.052, "structure_before_relaxing": {"cell_A": [[7.99, 0.0, 0.0], [0.0, 11.3, 0.0], [0.0, 0.0, 8.197]], "symbols": ["Cd", "S", "Cd", "S", "Mg", "S", "Mg", "S", "Cd", "S", "Cd", "S", "Mg", "S", "Cd", "S", "Cd", "S", "Mg", "S", "Mg", "S", "Mg", "S", "Mg", "S", "Cd", "S", "Mg", "S", "Mg", "S"], "positions_A": [[0.0, 0.0, 1.025], [0.0, 1.412, 3.074], [1.998, 2.825, 3.074], [1.998, 4.238, 1.025], [0.0, 0.0, 5.123], [0.0, 1.412, 7.173], [1.998, 2.825, 7.173], [1.998, 4.238, 5.123], [0.0, 5.65, 1.025], [0.0, 7.062, 3.074], [1.998, 8.475, 3.074], [1.998, 9.888, 1.025], [0.0, 5.65, 5.123], [0.0, 7.062, 7.173], [1.998, 8.475, 7.173], [1.998, 9.888, 5.123], [3.995, 0.0, 1.025], [3.995, 1.412, 3.074], [5.993, 2.825, 3.074], [5.993, 4.238, 1.025], [3.995, 0.0, 5.123], [3.995, 1.412, 7.173], [5.993, 2.825, 7.173], [5.993, 4.238, 5.123], [3.995, 5.65, 1.025], [3.995, 7.062, 3.074], [5.993, 8.475, 3.074], [5.993, 9.888, 1.025], [3.995, 5.65, 5.123], [3.995, 7.062, 7.173], [5.993, 8.475, 7.173], [5.993, 9.888, 5.123]]}, "structure_after_relaxing": {"cell_A": [[7.99, 0.0, 0.0], [0.0, 11.3, 0.0], [0.0, 0.0, 8.243]], "symbols": ["Cd", "S", "Cd", "S", "Mg", "S", "Mg", "S", "Cd", "S", "Cd", "S", "Mg", "S", "Cd", "S", "Cd", "S", "Mg", "S", "Mg", "S", "Mg", "S", "Mg", "S", "Cd", "S", "Mg", "S", "Mg", "S"], "positions_A": [[-0.023, 0.082, 1.003], [-0.055, 1.412, 3.152], [2.006, 2.877, 3.141], [2.035, 4.204, 0.985], [-0.004, 0.029, 5.156], [-0.0, 1.472, 7.133], [1.998, 2.852, 7.21], [2.015, 4.29, 5.242], [-0.048, 5.641, 1.005], [-0.011, 6.978, 3.146], [2.013, 8.475, 3.114], [1.998, 9.879, 1.025], [-0.003, 5.624, 5.156], [-0.063, 7.035, 7.137], [2.021, 8.455, 7.189], [2.002, 9.966, 5.154], [4.015, 0.088, 0.997], [4.058, 1.401, 3.153], [5.992, 2.857, 3.094], [5.917, 4.124, 1.009], [4.0, 0.03, 5.156], [3.993, 1.469, 7.126], [5.991, 2.855, 7.159], [6.003, 4.216, 5.131], [3.998, 5.625, 1.029], [4.0, 6.918, 3.103], [5.97, 8.507, 3.146], [5.99, 9.815, 0.986], [4.032, 5.644, 5.179], [4.072, 6.978, 7.226], [5.987, 8.476, 7.208], [5.987, 9.927, 5.241]]}}, "second_layer": {"material": "In0.1875Al0.6875Ga0.125P", "cell": "one special quasirandom structure of 32 atoms", "unstrained_a_by_Vegards_law_A": 5.539, "mean_strain_in_plane_percent": 2.0, "strain_along_growth_axis_percent": -1.26, "mean_tensile_stress_in_plane_GPa": 3.6, "mean_bond_lengths_A": {"Al–P": 2.394, "Ga–P": 2.401, "In–P": 2.538}, "band_gap_eV": {"HSE06": 2.12, "HSE06 with spin–orbit coupling": 2.116}, "HSE06_valleys_above_conduction_edge_eV": {"X": [0.08, 0.03, 0.0], "Δ": [0.16, 0.15, 0.13], "L": [0.6, 0.6, 0.88, 0.87], "Γ": [0.77]}, "splitting_of_top_two_valence_bands_from_its_parents_under_this_strain_eV": 0.203, "small_cells_own_highest_level_above_the_valence_edge_eV": 0.012, "structure_before_relaxing": {"cell_A": [[7.99, 0.0, 0.0], [0.0, 11.3, 0.0], [0.0, 0.0, 7.741]], "symbols": ["In", "P", "In", "P", "Al", "P", "Al", "P", "Ga", "P", "In", "P", "Al", "P", "Al", "P", "Al", "P", "Al", "P", "Al", "P", "Al", "P", "Al", "P", "Ga", "P", "Al", "P", "Al", "P"], "positions_A": [[0.0, 0.0, 0.968], [0.0, 1.412, 2.903], [1.998, 2.825, 2.903], [1.998, 4.238, 0.968], [0.0, 0.0, 4.838], [0.0, 1.412, 6.773], [1.998, 2.825, 6.773], [1.998, 4.238, 4.838], [0.0, 5.65, 0.968], [0.0, 7.062, 2.903], [1.998, 8.475, 2.903], [1.998, 9.888, 0.968], [0.0, 5.65, 4.838], [0.0, 7.062, 6.773], [1.998, 8.475, 6.773], [1.998, 9.888, 4.838], [3.995, 0.0, 0.968], [3.995, 1.412, 2.903], [5.993, 2.825, 2.903], [5.993, 4.238, 0.968], [3.995, 0.0, 4.838], [3.995, 1.412, 6.773], [5.993, 2.825, 6.773], [5.993, 4.238, 4.838], [3.995, 5.65, 0.968], [3.995, 7.062, 2.903], [5.993, 8.475, 2.903], [5.993, 9.888, 0.968], [3.995, 5.65, 4.838], [3.995, 7.062, 6.773], [5.993, 8.475, 6.773], [5.993, 9.888, 4.838]]}, "structure_after_relaxing": {"cell_A": [[7.99, 0.0, 0.0], [0.0, 11.3, 0.0], [0.0, 0.0, 7.734]], "symbols": ["In", "P", "In", "P", "Al", "P", "Al", "P", "Ga", "P", "In", "P", "Al", "P", "Al", "P", "Al", "P", "Al", "P", "Al", "P", "Al", "P", "Al", "P", "Ga", "P", "Al", "P", "Al", "P"], "positions_A": [[-0.03, -0.027, 0.934], [-0.102, 1.424, 2.994], [2.015, 2.824, 2.911], [1.998, 4.338, 0.878], [-0.03, -0.003, 4.868], [-0.003, 1.536, 6.675], [2.012, 2.857, 6.753], [2.005, 4.36, 4.923], [-0.035, 5.643, 0.935], [-0.097, 6.991, 2.903], [2.011, 8.427, 2.922], [2.101, 9.898, 0.875], [-0.034, 5.64, 4.864], [-0.009, 7.098, 6.762], [2.014, 8.454, 6.749], [1.993, 9.988, 4.928], [4.03, -0.015, 0.938], [4.1, 1.338, 2.9], [5.978, 2.834, 2.914], [5.987, 4.228, 0.954], [4.024, -0.012, 4.865], [4.007, 1.45, 6.769], [5.983, 2.836, 6.754], [5.98, 4.249, 4.846], [4.024, 5.64, 0.934], [4.093, 6.966, 2.91], [5.977, 8.432, 2.917], [5.894, 9.788, 0.955], [4.024, 5.636, 4.863], [4.003, 7.074, 6.753], [5.977, 8.432, 6.752], [5.994, 9.875, 4.851]]}}, "superlattice_before_relaxing": {"cell_A": [[7.99, 0.0, 0.0], [0.0, 11.3, 0.0], [0.0, 0.0, 31.955]], "symbols": ["Cd", "S", "Cd", "S", "Mg", "S", "Mg", "S", "Cd", "S", "Cd", "S", "Mg", "S", "Cd", "S", "Cd", "S", "Mg", "S", "Mg", "S", "Mg", "S", "Mg", "S", "Cd", "S", "Mg", "S", "Mg", "S", "Cd", "S", "Cd", "S", "Mg", "S", "Mg", "S", "Cd", "S", "Cd", "S", "Mg", "S", "Cd", "S", "Cd", "S", "Mg", "S", "Mg", "S", "Mg", "S", "Mg", "S", "Cd", "S", "Mg", "S", "Mg", "S", "In", "P", "In", "P", "Al", "P", "Al", "P", "Ga", "P", "In", "P", "Al", "P", "Al", "P", "Al", "P", "Al", "P", "Al", "P", "Al", "P", "Al", "P", "Ga", "P", "Al", "P", "Al", "P", "In", "P", "In", "P", "Al", "P", "Al", "P", "Ga", "P", "In", "P", "Al", "P", "Al", "P", "Al", "P", "Al", "P", "Al", "P", "Al", "P", "Al", "P", "Ga", "P", "Al", "P", "Al", "P"], "positions_A": [[7.967, 0.082, 1.003], [7.935, 1.412, 3.152], [2.006, 2.877, 3.141], [2.035, 4.204, 0.985], [7.986, 0.029, 5.156], [7.99, 1.472, 7.133], [1.998, 2.852, 7.21], [2.015, 4.29, 5.242], [7.942, 5.641, 1.005], [7.98, 6.978, 3.146], [2.013, 8.475, 3.114], [1.998, 9.879, 1.025], [7.987, 5.624, 5.156], [7.928, 7.035, 7.137], [2.021, 8.455, 7.189], [2.002, 9.966, 5.154], [4.015, 0.088, 0.997], [4.058, 1.401, 3.153], [5.992, 2.857, 3.094], [5.917, 4.124, 1.009], [4.0, 0.03, 5.156], [3.993, 1.469, 7.126], [5.991, 2.855, 7.159], [6.003, 4.216, 5.131], [3.998, 5.625, 1.029], [4.0, 6.918, 3.103], [5.97, 8.507, 3.146], [5.99, 9.815, 0.986], [4.032, 5.644, 5.179], [4.072, 6.978, 7.226], [5.987, 8.476, 7.208], [5.987, 9.927, 5.241], [7.967, 0.082, 9.247], [7.935, 1.412, 11.395], [2.006, 2.877, 11.385], [2.035, 4.204, 9.229], [7.986, 0.029, 13.399], [7.99, 1.472, 15.376], [1.998, 2.852, 15.453], [2.015, 4.29, 13.485], [7.942, 5.641, 9.248], [7.98, 6.978, 11.389], [2.013, 8.475, 11.357], [1.998, 9.879, 9.269], [7.987, 5.624, 13.399], [7.928, 7.035, 15.381], [2.021, 8.455, 15.432], [2.002, 9.966, 13.397], [4.015, 0.088, 9.241], [4.058, 1.401, 11.396], [5.992, 2.857, 11.337], [5.917, 4.124, 9.253], [4.0, 0.03, 13.4], [3.993, 1.469, 15.369], [5.991, 2.855, 15.403], [6.003, 4.216, 13.374], [3.998, 5.625, 9.272], [4.0, 6.918, 11.346], [5.97, 8.507, 11.389], [5.99, 9.815, 9.229], [4.032, 5.644, 13.422], [4.072, 6.978, 15.47], [5.987, 8.476, 15.451], [5.987, 9.927, 13.484], [7.96, 11.273, 17.421], [7.888, 1.424, 19.48], [2.015, 2.824, 19.397], [1.998, 4.338, 17.364], [7.96, 11.297, 21.354], [7.987, 1.536, 23.161], [2.012, 2.857, 23.239], [2.005, 4.36, 21.409], [7.955, 5.643, 17.422], [7.893, 6.991, 19.389], [2.011, 8.427, 19.409], [2.101, 9.898, 17.362], [7.957, 5.64, 21.35], [7.981, 7.098, 23.249], [2.014, 8.454, 23.236], [1.993, 9.988, 21.415], [4.03, 11.285, 17.424], [4.1, 1.338, 19.387], [5.978, 2.834, 19.401], [5.987, 4.228, 17.441], [4.024, 11.288, 21.352], [4.007, 1.45, 23.256], [5.983, 2.836, 23.241], [5.98, 4.249, 21.332], [4.024, 5.64, 17.42], [4.093, 6.966, 19.396], [5.977, 8.432, 19.403], [5.894, 9.788, 17.442], [4.024, 5.636, 21.35], [4.003, 7.074, 23.239], [5.977, 8.432, 23.239], [5.994, 9.875, 21.337], [7.96, 11.273, 25.155], [7.888, 1.424, 27.214], [2.015, 2.824, 27.132], [1.998, 4.338, 25.099], [7.96, 11.297, 29.089], [7.987, 1.536, 30.895], [2.012, 2.857, 30.974], [2.005, 4.36, 29.144], [7.955, 5.643, 25.156], [7.893, 6.991, 27.123], [2.011, 8.427, 27.143], [2.101, 9.898, 25.096], [7.957, 5.64, 29.084], [7.981, 7.098, 30.983], [2.014, 8.454, 30.97], [1.993, 9.988, 29.149], [4.03, 11.285, 25.159], [4.1, 1.338, 27.121], [5.978, 2.834, 27.135], [5.987, 4.228, 25.175], [4.024, 11.288, 29.086], [4.007, 1.45, 30.99], [5.983, 2.836, 30.975], [5.98, 4.249, 29.067], [4.024, 5.64, 25.155], [4.093, 6.966, 27.131], [5.977, 8.432, 27.137], [5.894, 9.788, 25.176], [4.024, 5.636, 29.084], [4.003, 7.074, 30.974], [5.977, 8.432, 30.973], [5.994, 9.875, 29.072]]}, "superlattice_after_relaxing": {"cell_A": [[7.99, 0.0, 0.0], [0.0, 11.3, 0.0], [0.0, 0.0, 31.955]], "symbols": ["Cd", "S", "Cd", "S", "Mg", "S", "Mg", "S", "Cd", "S", "Cd", "S", "Mg", "S", "Cd", "S", "Cd", "S", "Mg", "S", "Mg", "S", "Mg", "S", "Mg", "S", "Cd", "S", "Mg", "S", "Mg", "S", "Cd", "S", "Cd", "S", "Mg", "S", "Mg", "S", "Cd", "S", "Cd", "S", "Mg", "S", "Cd", "S", "Cd", "S", "Mg", "S", "Mg", "S", "Mg", "S", "Mg", "S", "Cd", "S", "Mg", "S", "Mg", "S", "In", "P", "In", "P", "Al", "P", "Al", "P", "Ga", "P", "In", "P", "Al", "P", "Al", "P", "Al", "P", "Al", "P", "Al", "P", "Al", "P", "Al", "P", "Ga", "P", "Al", "P", "Al", "P", "In", "P", "In", "P", "Al", "P", "Al", "P", "Ga", "P", "In", "P", "Al", "P", "Al", "P", "Al", "P", "Al", "P", "Al", "P", "Al", "P", "Al", "P", "Ga", "P", "Al", "P", "Al", "P"], "positions_A": [[7.992, 0.055, 0.929], [7.924, 1.264, 3.171], [2.004, 2.707, 3.128], [2.04, 4.106, 0.975], [7.97, -0.113, 5.169], [7.986, 1.336, 7.131], [2.004, 2.701, 7.182], [2.003, 4.14, 5.221], [7.98, 5.691, 0.871], [7.985, 6.815, 3.162], [2.009, 8.322, 3.099], [1.999, 9.731, 0.981], [7.97, 5.472, 5.174], [7.925, 6.887, 7.149], [2.018, 8.319, 7.151], [2.004, 9.842, 5.123], [3.994, 0.065, 0.892], [4.069, 1.252, 3.151], [5.993, 2.723, 3.085], [5.948, 4.077, 0.997], [4.017, -0.105, 5.163], [3.998, 1.315, 7.143], [5.984, 2.714, 7.169], [5.99, 4.065, 5.13], [4.001, 5.607, 0.974], [4.002, 6.771, 3.119], [5.983, 8.348, 3.107], [5.991, 9.733, 0.959], [4.019, 5.486, 5.181], [4.069, 6.835, 7.21], [5.981, 8.328, 7.177], [5.987, 9.772, 5.211], [7.968, -0.066, 9.237], [7.926, 1.275, 11.378], [2.012, 2.721, 11.337], [2.058, 4.063, 9.193], [7.982, -0.11, 13.379], [7.987, 1.386, 15.326], [2.008, 2.782, 15.461], [2.012, 4.132, 13.437], [7.962, 5.497, 9.272], [7.989, 6.816, 11.436], [2.015, 8.331, 11.335], [2.002, 9.732, 9.244], [7.985, 5.48, 13.469], [7.938, 6.895, 15.484], [2.007, 8.429, 15.501], [2.005, 9.835, 13.36], [4.021, -0.057, 9.276], [4.071, 1.25, 11.448], [5.989, 2.728, 11.341], [5.923, 3.987, 9.254], [4.012, -0.114, 13.468], [4.02, 1.31, 15.515], [5.999, 2.802, 15.441], [5.991, 4.087, 13.367], [4.015, 5.496, 9.256], [4.004, 6.771, 11.339], [5.982, 8.353, 11.361], [5.992, 9.661, 9.203], [4.012, 5.487, 13.407], [4.058, 6.858, 15.458], [5.988, 8.367, 15.45], [5.996, 9.778, 13.459], [7.923, 11.313, 17.49], [7.887, 1.568, 19.467], [2.021, 2.966, 19.395], [1.998, 4.443, 17.349], [7.959, 11.433, 21.351], [7.984, 1.672, 23.161], [2.01, 2.993, 23.25], [2.001, 4.494, 21.418], [7.945, 5.644, 17.521], [7.891, 7.132, 19.378], [2.013, 8.563, 19.418], [2.1, 10.056, 17.394], [7.956, 5.779, 21.346], [7.98, 7.237, 23.241], [2.012, 8.592, 23.254], [1.991, 10.121, 21.431], [4.046, 11.355, 17.477], [4.099, 1.476, 19.383], [5.972, 2.97, 19.422], [5.979, 4.304, 17.462], [4.021, 11.421, 21.347], [4.006, 1.587, 23.245], [5.981, 2.974, 23.255], [5.978, 4.388, 21.35], [4.028, 5.674, 17.461], [4.089, 7.097, 19.373], [5.969, 8.569, 19.412], [5.869, 9.87, 17.439], [4.019, 5.774, 21.342], [4.001, 7.211, 23.237], [5.976, 8.571, 23.25], [5.993, 10.01, 21.349], [7.959, 11.414, 25.164], [7.889, 1.566, 27.231], [2.016, 2.972, 27.168], [1.996, 4.471, 25.116], [7.957, 11.434, 29.104], [7.985, 1.626, 30.938], [1.999, 2.919, 30.958], [1.998, 4.508, 29.2], [7.956, 5.782, 25.144], [7.894, 7.129, 27.103], [2.014, 8.566, 27.179], [2.1, 10.033, 25.121], [7.955, 5.784, 29.058], [7.984, 7.278, 30.887], [2.018, 8.551, 30.963], [1.999, 10.14, 29.192], [4.027, 11.424, 25.145], [4.098, 1.486, 27.094], [5.978, 2.976, 27.157], [5.987, 4.366, 25.191], [4.025, 11.429, 29.043], [3.998, 1.619, 30.88], [5.988, 2.91, 30.958], [5.984, 4.393, 29.103], [4.022, 5.777, 25.155], [4.09, 7.093, 27.136], [5.973, 8.564, 27.151], [5.891, 9.926, 25.189], [4.023, 5.793, 29.113], [3.999, 7.222, 30.988], [5.97, 8.54, 30.947], [5.988, 10.024, 29.083]]}, "run_times": ["r²SCAN+rVV10 relaxation of a strained layer in VASP, 2 runs (32 atoms): 1,244 to 4,825 s each on 16 vCPUs (AMD EPYC).", "r²SCAN and HSE06 levels of a strained layer in VASP, 2 runs (32 atoms): 886 to 1,681 s each on 16 vCPUs (AMD EPYC).", "r²SCAN levels of a strained layer, without and with spin–orbit coupling, in VASP, 2 runs (32 atoms): 320 to 435 s each on 16 vCPUs (AMD EPYC).", "r²SCAN relaxation of the superlattice in VASP (128 atoms): 2,315 s on 60 vCPUs (AMD EPYC)."]}